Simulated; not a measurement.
{"formula": "SrMg2", "space_group": "P6_3/mmc", "property": "surface energy and work function", "of": {"face": "(0 0 0 1)", "termination": "half a plane of Mg, with Sr at 0.63 Å beneath it as cut"}, "method": {"name": "r²SCAN on a slab", "program": "dft", "known_error": "In our r²SCAN tests, work functions were 0.2 eV too low on average and up to 0.7 (37 faces of 16 crystals), and five elements' mean surface energies within 21% of measurement; compounds' are untested."}, "notes": ["The surface stress is rough: in our test on one face of a metal, it went from 0.8 to 1.9 N/m with the mesh and the thickness.", "The cut leaves half of one plane on each side, and a face that ends in a whole plane can have very different values.", "The cut breaks 24.9 Sr–Mg (3.74 to 3.78 Å), 8.3 Mg–Mg (3.20 Å) and 8.3 Sr–Sr (3.94 Å) bonds per nm², for the two new faces together.", "The slab is bare and stoichiometric. A learned potential (PET-OMat) chose its cut and starting positions, from which r²SCAN relaxed it. A reconstruction may have been missed, and no other thickness was tried."], "structure": {"cell": {"a": 6.463, "c": 10.423}, "sites": [["Sr", "4f", "1/3", "2/3", 0.0604], ["Mg", "2a", 0, 0, 0], ["Mg", "6h", 0.8341, 0.6682, 0.25]], "relaxed_in": "r²SCAN", "starting_structure": "a calculated one from the Materials Project", "slab": {"atoms": 24, "thickness_A": 10.4, "surface_cell": {"a": 6.46, "b": 11.19, "gamma": 90.0}}}, "values": {"surface_energy_J_per_m2": 0.69, "work_function_eV": 2.59, "tensile_surface_stress_averaged_over_directions_N_per_m": 0.6, "outer_atoms_move_out_from_slab_middle_A": {"Mg": -0.24}}, "ground_state": {"method": "r²SCAN", "program": "dft", "energy_above_hull_meV_per_atom": 0, "magnetic_order": "none"}, "notes_on_the_results": {"notes": ["Another cut of this face gives 0.71 J/m², as the mean of its two sides.", "Another cut of this face gives 0.67 J/m², as the mean of its two sides."]}, "run_times": {"this_property": ["The learned potential PET-OMat, first guess at the structure, which DFT may not use (12 atoms): 10 s on 4 vCPUs (AMD EPYC).", "The learned potential PET-OMat, screening and relaxations of candidate slabs, 3 runs (at most 112 atoms): from 30 s (1 face) to 3.7 min (12 faces) on 16 vCPUs (AMD EPYC), summing to 5.3 min.", "r²SCAN relaxation in a fixed cell, 7 runs (cell with vacuum, 4 steps): from 12 s (12 atoms, 36 k-points) to 99 s (36 atoms, 18 k-points) on 16 vCPUs, summing to 6.2 min.", "r²SCAN single point, 10 runs: from 18 s (12 atoms, 567 k-points) to 2.7 min (72 atoms, 25 k-points, cell with vacuum) on 16 vCPUs, summing to 9.7 min.", "r²SCAN single point, 2 runs (12 atoms, 81 k-points, cell with vacuum): 38 to 43 s each on 4 vCPUs (Intel Xeon).", "Together these used 5.7 vCPU-hours.", "These runs were for 7 cuts of its faces together."]}}